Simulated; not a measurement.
{"formula": "Cs2YbInI6", "space_group": "Fm-3m", "property": "orbital make-up of the electronic states", "method": {"name": "r²SCAN+rVV10, with Löwdin's projections of the states", "program": "our DFT code", "known_error": "In our tests on 61 crystals, our DFT code and VASP agreed within 0.05 eV on a centre and 1 point on a share nine times in ten, but another choice of orbitals often changes a share by 10 to 60% of itself, and typically moves a centre by 0.1 eV, or by 0.3 for an early metal's d and 0.7 for a metal's p."}, "notes": ["Our DFT code projects the states on free atoms' orbitals, made orthogonal by Löwdin's method, and our own script averages over energy, so counts and shares are approximate.", "A shell's centre is the mean energy of the middle 80% of its filled states, over all its element's atoms, and its marks are the means around their 10% and 90% points. Its count includes its share of the bonds, so a formally empty shell has one too.", "Densities of states are of both spins, and are converged to about 5%, except beside narrow peaks and in dips. Those at the Fermi level are averaged over about 0.1 eV, so beside a steep edge they take in its tail.", "The empty d shell of Cs isn't projected on, though those of Ca, Sr and Ba are. So the other atoms' figures take in part of that weight, and can read up to about a fifth higher than they would beside one of those three.", "The rest of the states lies in shells that aren't named, such as most elements' outer s, or in no orbital, as between the atoms. Most metals' empty p shells aren't projected on, so their neighbours' counts and shares take in part of that weight.", "The d shell of Yb is wide enough to take in part of the neighbours' states, so its weight in the filled states and at the Fermi level can be too high.", "The remaining notes are on the crystal's structure and ground state.", "r²SCAN binds trivalent Yb too weakly, by about 0.6 eV for each Yb atom beyond its usual error, and divalent YbCl₂ by 0.4, in our tests against measurement. It also puts Yb's filled 4f levels too high, which narrows the gap of a compound of divalent Yb or closes it.", "r²SCAN+rVV10 can give a metal moments that are too large, or that the real one lacks, and can choose the wrong order."], "caution": "The crystal's structure or ground state is in some doubt; see the notes after the results.", "structure": {"cell": {"a": 12.261}, "sites": [["Cs", "8c", 0.25, 0.25, 0.25], ["Yb", "4a", 0, 0, 0], ["In", "4b", 0.5, 0.5, 0.5], ["I", "24e", 0.2459, 0, 0]], "relaxed_in": "r²SCAN+rVV10", "starting_structure": "a guess, made by putting other elements into another crystal's structure, and relaxing or resizing it with learned potentials"}, "values": {"filled_shells": {"Cs 5p": {"electrons_per_atom": 6.0, "centre_eV": -8.94, "lower_mark_eV": -9.0, "upper_mark_eV": -8.9}, "Yb 5d": {"electrons_per_atom": 1.9, "centre_eV": null, "lower_mark_eV": null, "upper_mark_eV": -2.2}, "Yb 4f": {"electrons_per_atom": 13.6, "centre_eV": -0.81, "lower_mark_eV": -1.2, "upper_mark_eV": -0.4}, "In 5s": {"electrons_per_atom": 1.6, "centre_eV": -3.75, "lower_mark_eV": -7.1, "upper_mark_eV": -0.1}, "In 5p": {"electrons_per_atom": 1.3, "centre_eV": null, "lower_mark_eV": null, "upper_mark_eV": -3.0}, "I 5p": {"electrons_per_atom": 5.4, "centre_eV": -2.57, "lower_mark_eV": -4.0, "upper_mark_eV": -1.7}}, "states_at_the_fermi_level_per_eV_per_atom": 0.66, "mean_states_per_eV_per_atom_in_ranges_from_the_fermi_level": {"−1.5 to 0 eV": 1.03, "−0.3 to 0 eV": 0.57, "0 to 0.3 eV": 0.34, "0 to 1.5 eV": 0.068}, "shares_at_the_fermi_level_percent": {"Yb 4f": 44, "I 5p": 25, "In 5s": 23, "Yb 5d": 3, "the rest": 5}, "states_at_the_fermi_level_per_eV_per_atom_of_its_element": {"Yb 5d": 0.19, "Yb 4f": 2.92, "In 5s": 1.49, "In 5p": 0.013, "I 5p": 0.28}}, "ground_state": {"method": "r²SCAN+rVV10", "program": "our DFT code", "energy_above_hull_meV_per_atom": 46, "magnetic_order": "antiferromagnetic", "kind_of_order_is_decided_in_this_method": false}, "notes_on_the_results": {"notes": ["Part of Yb 5d lies far down, among the s bands, which pull its lower mark down to −12.8 eV, and can pull its centre too, which comes out at −4.97 eV, so neither is given as a value.", "Part of In 5p lies far down, among the s bands, which pull its lower mark down to −12.8 eV, and can pull its centre too, which comes out at −5.67 eV, so neither is given as a value.", "Energies are from the Fermi level, and states are counted down to −12 eV, or −17 for Cs 5p, Yb 5d, In 5s, In 5p and I 5p. A shell may have gaps between its marks, so its centre is a mean and needn't be a level. Weight in a distant band can pull a mark far out, and the centre too.", "Within 1.5 eV of the Fermi level the density of states, per eV and atom and averaged over about 0.1 eV, is highest (4.15) at −0.90 eV. It stays above half of that from −1.03 to −0.78 eV. Within 1.5 eV of the Fermi level it is lowest (0.000) at +1.45 eV.", "These states are calculated without spin–orbit coupling, which would split Cs 5p, I 5p, In 5p and Yb 4f.", "The remaining notes are on the crystal's structure and ground state.", "The magnetic order is undecided, since the lowest states are too close to rank with confidence.", "In its magnetic order, a distortion shifts atoms by up to 0.02 Å, which is averaged out in the structure that is given.", "With an open 4f shell on Yb, the crystal may really have a gap: in our tests r²SCAN left none in NaYbS₂, to which HSE06 gave 2.2 eV."]}, "run_times": {"this_property": ["Our DFT code, r²SCAN+rVV10 single point with density of states (20 atoms, 5×5×5 k-mesh, 9×9×9 k-mesh for the density of states, spin-polarised): 10 min on 16 vCPUs (Intel Xeon)."]}}